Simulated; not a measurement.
{"formula": "C21H14F2O2", "space_group": "P-1", "property": "band gap", "method": {"name": "HSE06, without phonons or spin–orbit coupling, but for the values that name the coupling", "program": "dft", "known_error": ""}, "notes": ["Coordinates of k are in the reciprocal axes of the conventional cell."], "values": {"band_gap_eV": 3.09, "gap_type": "indirect", "valence_top_at": "zone-boundary point k = (0, 0.5, −0.5)", "conduction_bottom_at": "zone-boundary point k = (0.5, 0, 0)", "least_direct_gap_eV": 3.15, "least_direct_gap_at": "zone-boundary point k = (0.5, 0, 0)", "band_gap_with_spin_orbit_eV": 3.09}, "structure": {"cell": {"a": 7.828, "b": 9.775, "c": 10.845, "alpha": 99.67, "beta": 99.16, "gamma": 107.73}, "sites": [["C", "2i", 0.0042, -0.0007, 0.2425], ["C", "2i", 0.0179, 0.4467, 0.3309], ["C", "2i", 0.0003, 0.659, 0.5972], ["C", "2i", 0.056, 0.8653, 0.9176], ["C", "2i", 0.0597, 0.1192, 0.1854], ["C", "2i", 0.0777, 0.8773, 0.4253], ["C", "2i", 0.1347, 0.9932, 0.3547], ["C", "2i", 0.139, 0.5455, 0.7426], ["C", "2i", 0.1712, 0.1069, 0.8077], ["C", "2i", 0.1741, 0.7567, 0.5979], ["C", "2i", 0.2023, 0.8647, 0.52], ["C", "2i", 0.2279, 0.9732, 0.9644], ["C", "2i", 0.2883, 0.094, 0.9119], ["C", "2i", 0.298, 0.6188, 0.1177], ["C", "2i", 0.3135, 0.6427, 0.7475], ["C", "2i", 0.3301, 0.7483, 0.6757], ["C", "2i", 0.3561, 0.4977, 0.0989], ["C", "2i", 0.359, 0.7215, 0.235], ["C", "2i", 0.4663, 0.4217, 0.6817], ["C", "2i", 0.4748, 0.6998, 0.3354], ["C", "2i", 0.4772, 0.4801, 0.1989], ["H", "2i", 0.0136, 0.7737, 0.963], ["H", "2i", 0.0634, 0.1973, 0.6006], ["H", "2i", 0.1223, 0.3327, 0.4587], ["H", "2i", 0.1509, 0.523, 0.3302], ["H", "2i", 0.1962, 0.2001, 0.2236], ["H", "2i", 0.2189, 0.2013, 0.7667], ["H", "2i", 0.2062, 0.6337, 0.039], ["H", "2i", 0.3422, 0.9418, 0.5384], ["H", "2i", 0.3131, 0.4186, 0.0075], ["H", "2i", 0.3163, 0.8174, 0.248], ["H", "2i", 0.3773, 0.4397, 0.6034], ["H", "2i", 0.4233, 0.1755, 0.9525], ["H", "2i", 0.4666, 0.8225, 0.6788], ["H", "2i", 0.4773, 0.2222, 0.5721], ["O", "2i", 0.2911, 0.0862, 0.3882], ["O", "2i", 0.4672, 0.6404, 0.8275], ["F", "2i", 0.1239, 0.4425, 0.8124], ["F", "2i", 0.3399, 0.9611, 0.0666]], "relaxed_in": "r²SCAN+rVV10", "starting_structure": "a measured one from the Crystallography Open Database"}, "ground_state": {"method": "r²SCAN+rVV10", "program": "dft", "energy_above_hull_meV_per_atom": 255, "band_gap_eV": 2.38, "magnetic_order": "none"}, "notes_on_the_results": {"notes": ["Spin–orbit coupling doesn't change the gap in r²SCAN on this structure, and so is taken not to change HSE06's.", "The remaining notes are on the crystal's structure and ground state.", "Its volume ends 8% smaller than in the measured structure from which it began. The calculation leaves out thermal and zero-point expansion."]}, "run_times": {"this_property": ["HSE06 single point with band energies (78 atoms, 12 k-points, bands at 6 k-points): 50 s on 32 vCPUs (Intel Xeon).", "r²SCAN single point, 2 runs (78 atoms): 9 s (18 k-points) and 30 s (60 k-points) on 16 vCPUs (AMD EPYC).", "r²SCAN single point with band energies, 3 runs (78 atoms, 18 k-points): from 16 s (bands at 15 k-points) to 27 s (bands at 59 k-points) on 16 vCPUs (AMD EPYC), summing to 69 s.", "r²SCAN+SOC single point with band energies (78 atoms, 18 k-points, with a search for the band edges over many further k-points): 26 s on 16 vCPUs (AMD EPYC).", "Together these used 62 vCPU-minutes.", "Of these, the runs added for a study of the band edges with spin–orbit coupling (methods run: r²SCAN, r²SCAN+SOC) used 36 vCPU-minutes.", "A calculation may also rest on runs that weren't added for it."]}}